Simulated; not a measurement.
{"formula": "Nb6RhSb", "space_group": "Pm-3", "property": "orbital make-up of the electronic states", "method": {"name": "r²SCAN, with Löwdin's projections of the states", "program": "our DFT code", "known_error": "In our tests on 61 crystals, our DFT code and VASP agreed within 0.05 eV on a centre and 1 point on a share nine times in ten, but another choice of orbitals often changes a share by 10 to 60% of itself, and typically moves a centre by 0.1 eV, or by 0.3 for an early metal's d and 0.7 for a metal's p."}, "notes": ["Our DFT code projects the states on free atoms' orbitals, made orthogonal by Löwdin's method, and our own script averages over energy, so counts and shares are approximate.", "A shell's centre is the mean energy of the middle 80% of its filled states, over all its element's atoms, and its marks are the means around their 10% and 90% points. Its count includes its share of the bonds, so a formally empty shell has one too.", "Energies are from the Fermi level, and states are counted down to −12 eV, or −17 for Nb 4d, Sb 5s and Sb 5p. A shell may have gaps between its marks, so its centre is a mean and needn't be a level. Weight in a distant band can pull a mark far out, and the centre too.", "Densities of states are of both spins, and are converged to about 5%, except beside narrow peaks and in dips. Those at the Fermi level are averaged over about 0.1 eV, so beside a steep edge they take in its tail.", "The rest of the states lies in shells that aren't named, such as most elements' outer s, or in no orbital, as between the atoms. Most metals' empty p shells aren't projected on, so their neighbours' counts and shares take in part of that weight.", "These states are calculated without spin–orbit coupling, which would split Sb 5p."], "caution": "The crystal's structure or ground state is in some doubt; see the notes after the results.", "values": {"filled_shells": {"Nb 4d": {"electrons_per_atom": 4.3, "centre_eV": -2.18, "lower_mark_eV": -4.5, "upper_mark_eV": -0.5}, "Rh 4d": {"electrons_per_atom": 8.1, "centre_eV": -3.1, "lower_mark_eV": -4.0, "upper_mark_eV": -1.4}, "Sb 5s": {"electrons_per_atom": 1.3, "centre_eV": -11.03, "lower_mark_eV": -11.3, "upper_mark_eV": -7.4}, "Sb 5p": {"electrons_per_atom": 3.3, "centre_eV": -4.63, "lower_mark_eV": -5.8, "upper_mark_eV": -2.1}}, "states_at_the_fermi_level_per_eV_per_atom": 1.3, "mean_states_per_eV_per_atom_in_ranges_from_the_fermi_level": {"−1.5 to 0 eV": 0.93, "−0.3 to 0 eV": 1.07, "0 to 0.3 eV": 1.4, "0 to 1.5 eV": 0.71}, "shares_at_the_fermi_level_percent": {"Nb 4d": 77, "Rh 4d": 10, "Sb 5p": 3, "the rest": 10}, "states_at_the_fermi_level_per_eV_per_atom_of_its_element": {"Nb 4d": 1.33, "Rh 4d": 1.08, "Sb 5s": 0.042, "Sb 5p": 0.28}}, "structure": {"cell": {"a": 5.217}, "sites": [["Nb", "6f", 0.2444, 0, 0.5], ["Rh", "1a", 0, 0, 0], ["Sb", "1b", 0.5, 0.5, 0.5]], "relaxed_in": "r²SCAN", "starting_structure": "a calculated one from the Open Quantum Materials Database"}, "ground_state": {"method": "r²SCAN", "program": "our DFT code", "energy_above_hull_meV_per_atom": 93, "magnetic_order": "ferromagnetic"}, "notes_on_the_results": {"notes": ["Within 1.5 eV of the Fermi level the density of states, per eV and atom and averaged over about 0.1 eV, is highest (1.51) at −1.40 eV. It stays above half of that from −2.48 to −0.88 eV, which reaches beyond those 1.5 eV. Within 1.5 eV of the Fermi level it is lowest (0.42) at +1.05 eV.", "The remaining notes are on the crystal's structure and ground state.", "DFT often gives a metal weak moments that the real one lacks, so this one's may not be real."]}, "run_times": {"this_property": ["Our DFT code, r²SCAN single point with density of states (8 atoms, 7×7×7 k-mesh, 13×13×13 k-mesh for the density of states, spin-polarised): 23 s on 16 vCPUs (AMD EPYC)."]}}